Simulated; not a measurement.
{"formula": "FePO4", "space_group": "P-1", "property": "magnetic ground state among collinear orders", "method": {"name": "r²SCAN+U (U = 2.5 eV on Fe)", "program": "dft", "known_error": "On oxides and halides with a U in our tests, it told rightly whether a magnet has a net moment or is an antiferromagnet in 158 of 184, missed measured ordered moments by 0.3 μB on average, and gave an order to 10 of 11 that really have none. Its competing phases and elements may have used any of our builds. Put on one zero, their energies agreed within 0.13 meV per atom in nine of ten, but about one magnetic run in fifty ended in another state."}, "notes": ["The moments are spins alone, and a site's is that within a sphere whose radius is about 0.4 of its atom's shortest bond.", "A label such as O1 counts that element's sites, in the structure's order.", "In our tests on oxides, the gap in r²SCAN with a U missed measured ones by 0.5 eV on average, and was about as often too wide as too narrow."], "caution": "Some of these results are doubtful; see the notes after them.", "values": {"magnetic_order": "antiferromagnetic", "kind_of_order_is_decided_in_this_method": true, "net_moment_μB_per_formula_unit": 0.0, "site_moments_μB": {"Fe": [3.91, -3.91], "O1": [0.1, -0.1], "O3": [0.09, -0.09], "O4": [0.1, -0.1]}, "list_of_orders": [{"order": "the ground state's order (spins opposed in all of the Fe–Fe pairs at 3.27 Å, none at 4.51 Å, none at 4.52 Å and all at 4.80 Å)", "energy_meV_per_magnetic_atom": -22}, {"order": "spins opposed in all of the Fe–Fe pairs at 3.27 Å, none at 4.51 Å, all at 4.52 Å and none at 4.80 Å", "energy_meV_per_magnetic_atom": -22}, {"order": "spins opposed in all of the Fe–Fe pairs at 3.27 Å, none at 4.51 Å, all at 4.52 Å and all at 4.80 Å", "energy_meV_per_magnetic_atom": -21}, {"order": "spins opposed in all of the Fe–Fe pairs at 3.27 Å, all at 4.51 Å, none at 4.52 Å and all at 4.80 Å", "energy_meV_per_magnetic_atom": -17.6}, {"order": "parallel spins", "energy_meV_per_magnetic_atom": 0}]}, "structure": {"cell": {"a": 5.271, "b": 5.309, "c": 6.329, "alpha": 73.98, "beta": 86.1, "gamma": 66.71}, "sites": [["Fe", "2i", 0.1967, 0.252, 0.2074], ["P", "2i", 0.1732, 0.1265, 0.7316], ["O", "2i", 0.0736, 0.9534, 0.276], ["O", "2i", 0.0894, 0.352, 0.8683], ["O", "2i", 0.2457, 0.2597, 0.5031], ["O", "2i", 0.4222, 0.8663, 0.8543]], "relaxed_in": "r²SCAN+U (U = 2.5 eV on Fe)", "starting_structure": "a calculated one from the Alexandria database"}, "ground_state": {"method": "r²SCAN+U", "program": "dft", "energy_above_hull_meV_per_atom": 0}, "notes_on_the_results": {"notes": ["By their coarse meshes of k-points, the list's energies can be several meV off.", "Spins are opposed in all of the Fe–Fe pairs at 3.28 Å and in none at 4.50 Å. The spins form alternating (102) layers, 2.5 Å apart.", "This is the lowest state found from 17 collinear starts. The list's distances and energies, per Fe, are from rougher runs with fewer k-points, on the structure relaxed from parallel spins. With the two compared states relaxed and with the full k-points, this state lies 23 meV per Fe below parallel spins. The list leaves out further states, from −15.9 up."]}}